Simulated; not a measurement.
{"formula": "ScHf6N", "space_group": "C2/c", "property": "orbital make-up of the electronic states", "method": {"name": "r²SCAN, with Löwdin's projections of the states", "program": "our DFT code", "known_error": "In our tests on 61 crystals, our DFT code and VASP agreed within 0.05 eV on a centre and 1 point on a share nine times in ten, but another choice of orbitals often changes a share by 10 to 60% of itself, and typically moves a centre by 0.1 eV, or by 0.3 for an early metal's d and 0.7 for a metal's p."}, "notes": ["Our DFT code projects the states on free atoms' orbitals, made orthogonal by Löwdin's method, and our own script averages over energy, so counts and shares are approximate.", "A shell's centre is the mean energy of the middle 80% of its filled states, over all its element's atoms, and its marks are the means around their 10% and 90% points. Its count includes its share of the bonds, so a formally empty shell has one too.", "What a shell has below the lowest energy that is counted, as in the 2s bands of N, O and F, is left out, so its count can be short.", "Energies are from the Fermi level, and states are counted down to −12 eV. A shell may have gaps between its marks, so its centre is a mean and needn't be a level. Weight in a distant band can pull a mark far out, and the centre too.", "Densities of states are of both spins, and are converged to about 5%, except beside narrow peaks and in dips. Those at the Fermi level are averaged over about 0.1 eV, so beside a steep edge they take in its tail.", "The rest of the states lies in shells that aren't named, such as most elements' outer s, or in no orbital, as between the atoms. Most metals' empty p shells aren't projected on, so their neighbours' counts and shares take in part of that weight.", "The d shell of Sc is wide enough to take in part of the neighbours' states, so its weight in the filled states and at the Fermi level can be too high.", "These states are calculated without spin–orbit coupling, which would split Hf 5d."], "structure": {"cell": {"a": 10.715, "b": 5.565, "c": 10.983, "beta": 100.19}, "sites": [["Sc", "4e", 0, 0.0852, 0.25], ["Hf", "8f", 0.0733, 0.4173, 0.8961], ["Hf", "8f", 0.1426, 0.0769, 0.5376], ["Hf", "8f", 0.2135, 0.4168, 0.1745], ["N", "4c", 0.25, 0.25, 0]], "relaxed_in": "r²SCAN", "starting_structure": "a calculated one from the Alexandria database"}, "values": {"filled_shells": {"Sc 3d": {"electrons_per_atom": 1.8, "centre_eV": -1.18, "lower_mark_eV": -2.6, "upper_mark_eV": -0.2}, "Hf 5d": {"electrons_per_atom": 2.9, "centre_eV": -1.54, "lower_mark_eV": -4.4, "upper_mark_eV": -0.3}, "N 2p": {"electrons_per_atom": 4.1, "centre_eV": -5.15, "lower_mark_eV": -6.1, "upper_mark_eV": -2.2}}, "states_at_the_fermi_level_per_eV_per_atom": 0.69, "mean_states_per_eV_per_atom_in_ranges_from_the_fermi_level": {"−1.5 to 0 eV": 0.98, "−0.3 to 0 eV": 0.86, "0 to 0.3 eV": 0.64, "0 to 1.5 eV": 0.86}, "shares_at_the_fermi_level_percent": {"Hf 5d": 76, "Sc 3d": 12, "N 2p": 1, "the rest": 11}, "states_at_the_fermi_level_per_eV_per_atom_of_its_element": {"Sc 3d": 0.65, "Hf 5d": 0.69, "N 2p": 0.064}}, "ground_state": {"method": "r²SCAN", "program": "our DFT code", "energy_above_hull_meV_per_atom": 35, "magnetic_order": "none"}, "notes_on_the_results": {"notes": ["Within 1.5 eV of the Fermi level the density of states, per eV and atom and averaged over about 0.1 eV, is highest (1.31) at the upper end of that range. Within 1.5 eV of the Fermi level it is lowest (0.45) at +0.40 eV."]}, "run_times": {"this_property": ["Our DFT code, r²SCAN single point with density of states (16 atoms, 196 k-points, 1,176-point k-mesh for the density of states): 2.4 min on 16 vCPUs (AMD EPYC)."]}}